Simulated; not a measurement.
{"formula": "Sc6O", "space_group": "Pnma", "property": "relaxed structure and formation energy", "method": {"name": "r²SCAN", "program": "dft", "known_error": "On alloys and other crystals with few anions or none in our tests, it missed measured formation enthalpies by 0.05 eV per atom and volumes by 1.5% on average. Its competing phases and elements may have used any of our builds. Put on one zero, their energies agreed within 0.13 meV per atom in nine of ten, but about one magnetic run in fifty ended in another state."}, "notes": ["A learned potential took the relaxation's first steps, and DFT finished it. No distortion of lower symmetry was looked for, except any that an order of spins or orbitals brings, so the crystal may be unstable against one.", "The hull is built from a list of measured and predicted phases of these elements, in the same method. Most of those were relaxed by a learned potential and then loosely by DFT, which in a few left the potential's cell as it was.", "In our tests the cohesive energies of 22 transition metals missed by 0.4 eV per atom on average, and a compound carries its elements' errors in proportion.", "The states at the Fermi level are averaged over about 0.1 eV.", "A label such as Sc1 counts that element's sites, in the structure's order.", "The formation energy is relative to hcp Sc (ferromagnetic in r²SCAN, unlike the real metal; the moments lower that metal by about 40 meV per Sc atom) and O₂ molecules.", "Our list of phases has no other structure of this formula, so none was compared.", "r²SCAN can give a metal moments that are too large, or that the real one lacks, and can choose the wrong order."], "values": {"formation_energy_eV_per_atom": -0.886, "energy_above_hull_meV_per_atom": 32, "cohesive_energy_eV_per_atom": 4.74, "band_gap_eV": 0.0, "states_at_fermi_level_per_eV_per_atom": 0.8, "unenhanced_sommerfeld_coefficient_mJ_per_K2_per_mol_of_atoms": 1.9, "density_g_per_cm3": 3.24, "volume_Å3_per_atom": 20.92, "magnetic_order": "antiferromagnetic", "kind_of_order_is_decided_in_this_method": true, "net_moment_μB_per_formula_unit": 0.0, "dimensions_of_bonding": 3, "is_polar": false, "nearest_neighbours_Å": {"Sc–O": 2.21}, "neighbours": {"Sc1": "1 O at 2.25 Å and 12 Sc at 3.14 to 3.34 Å", "Sc2": "1 O at 2.21 Å and 12 Sc at 3.12 to 3.34 Å", "Sc3": "1 O at 2.24 Å and 12 Sc at 3.10 to 3.42 Å", "Sc4": "1 O at 2.23 Å and 12 Sc at 3.18 to 3.42 Å", "O": "6 Sc at 2.21 to 2.25 Å [OSc₆ octahedron]"}, "lowest_mixture_of_other_formulas": [{"formula": "Sc", "share_of_atoms": 0.762}, {"formula": "Sc2O3", "space_group": "Ia-3", "share_of_atoms": 0.238, "formation_energy_eV_per_atom": -3.857, "structure_is_from": "the Materials Project"}], "energy_above_that_mixture_meV_per_atom": 32}, "structure": {"cell": {"a": 10.637, "b": 9.732, "c": 5.658}, "sites": [["Sc", "4c", 0.0092, 0.25, 0.2241], ["Sc", "4c", 0.2615, 0.25, 0.9127], ["Sc", "8d", 0.0023, 0.0905, 0.741], ["Sc", "8d", 0.2391, 0.5865, 0.9261], ["O", "4c", 0.3794, 0.25, 0.5903]], "relaxed_in": "r²SCAN", "before_relaxation": {"source": "a calculated one from the Alexandria database", "space_group": "Pnma", "cell": {"a": 10.523, "b": 9.783, "c": 5.7}, "sites": [["Sc", "4c", 0.0054, 0.25, 0.227], ["Sc", "4c", 0.2617, 0.25, 0.9179], ["Sc", "8d", 0.0006, 0.0894, 0.7423], ["Sc", "8d", 0.2425, 0.5871, 0.9272], ["O", "4c", 0.3802, 0.25, 0.5908]]}}, "run_times": {"relaxation_and_ground_state": ["The learned potential PET-MAD, first guess at the structure, which DFT may not use (28 atoms): 13 s on 4 vCPUs (Intel Xeon).", "r²SCAN single point (28 atoms, 16 k-points, spin-polarised): 69 s on 4 vCPUs (AMD EPYC).", "r²SCAN single point, 59 runs: from 10 s (28 atoms, 60 k-points, light settings) to 8.1 min (28 atoms, 60 k-points, spin-polarised, light settings) on 16 vCPUs, summing to 1.7 h.", "r²SCAN relaxation, 2 runs (28 atoms, spin-polarised): 94 s (72 k-points, 6 steps) and 4.4 min (160 k-points, 4 steps) on 16 vCPUs.", "r²SCAN single point (28 atoms, 60 k-points, spin-polarised, light settings): 10 min on 16 vCPUs (AMD EPYC).", "r²SCAN single point with band energies (28 atoms, 160 k-points, bands at 102 k-points, spin-polarised): 4.4 min on 16 vCPUs (AMD EPYC).", "Together these used 33 vCPU-hours."]}}